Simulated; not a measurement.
{"material": "amorphous SiO₂/largely crystalline HfO₂ with an oxide layer of 50% Yb and 50% Zr, at 3.6×10¹⁴ cations/cm²", "family": "thinner and thicker dipole layers between amorphous silica and largely crystalline hafnia", "design": {"dopant": "Zr", "codopant": "Yb", "share": 50, "cations": 4}, "added_cations_1e14_per_cm2": {"Yb": 1.81, "Zr": 1.81}, "method": "Learned potentials made this structure. NEP89 quenched the two films, and PET-MAD relaxed them, and then, with every mass set to 25 u, melted the middle of the stack at 5000 K, held it at 3200 K for 4.5 ps, cooled it to 1400 K in 9 ps and then to 100 K, and relaxed it. r²SCAN in VASP at 420 eV (PAW, Γ point, dipole correction) then relaxed it for up to 12 steps, towards 0.12 eV/Å. Atoms tagged 0 stayed where the potentials put them, and those tagged 2 moved as one body. A threshold shift is the vacuum step of a blank, which is the same stack with a layer of HfO₂, less this stack's. The learned potential is poor for open 4f shells, so it melted Lu in place of Yb, and only the DFT relaxation tells the two apart. There Yb is trivalent, with its 4f electrons held in the core, so their levels are left out of the gap. Our DFT code has no PAW file of Eu, Gd or Yb with 4f in the core, so VASP calculated these cells. The undoped ones are our DFT code's. The blank's layer has as many cations as this one. What HSE06 adds to the blank is taken from a blank with eight. No cell was tested for whether bonds still join the silica to the hafnia.", "check_against_measurements": "At this dose the method failed its check. With La, Al and Y, mean shifts from the blank were 0.165 V off, where predicting no shift gives 0.166, though the three came out in the measured order. From the stack with no layer, which wasn't the check's zero, they were 0.05 V off. The measured values were interpolated or scaled from other doses, and the other elements and quantities are unchecked at this one. No measured shift was compared for Yb. No measured shift was compared for Zr.", "limits": "There is no silicon channel, gate metal or fixed charge, and the layer was put at the interface by hand. The potentials have no explicit long-range electrostatics. PET-MAD's energies favour large dipoles more than r²SCAN's do, so it probably exaggerates differences between layers. The slab's free faces can set its gap. The melt's height is fixed by an assumed volume for each oxide, which the added thickness mostly repeats.", "note": "This is one small glass. Its step scatters from glass to glass by 0.6 to 1.2 V, depending on the layer, so only the mean of many is a prediction. A state's shares are of its weight inside VASP's PAW spheres, and another division would give other shares.", "zero_of_the_shifts": "The blank only adds HfO₂ to HfO₂, which should shift nothing, yet its vacuum step lies 0.21 ± 0.05 V from that of the stack with no layer, for an unknown cause. So the zero of these shifts is unsure by about that much, and those from the blank were mostly more negative than the measured ones. This layer's mean shift is negative from the blank and positive from the stack with no layer, so the calculation doesn't show which way it moves a threshold.", "threshold_shift_of_all_cells_V": {"mean": -0.121, "standard_error": 0.069, "cells": 128, "mean_from_the_stack_with_no_layer": 0.092}, "r2SCAN": {"vacuum_step_hafnia_less_silica_eV": -2.078, "slab_gap_eV": 4.003, "highest_filled_state_shares": {"Si": 0.0, "O": 0.9, "Hf": 0.01, "Zr": 0.01, "Yb": 0.08}, "lowest_empty_state_shares": {"Si": 0.0, "O": 0.15, "Hf": 0.85, "Zr": 0.0, "Yb": 0.0}, "threshold_shift_V": 0.637, "largest_force_left_eV_per_angstrom": 0.113, "dopants": {"Yb": {"effective_coordination_number": 5.27, "oxygen_bond_angstrom": 2.185, "share_of_its_oxygens_on_Si": 0.42, "share_of_its_oxygens_on_Hf": 0.5}, "Zr": {"effective_coordination_number": 5.65, "oxygen_bond_angstrom": 2.12, "share_of_its_oxygens_on_Si": 0.45, "share_of_its_oxygens_on_Hf": 0.55}}, "Si_O_Si_bridges": 41, "oxygens_on_one_Si": 14, "O_O_bonds": 0}, "structure_from_the_learned_potentials": {"cell_angstrom": [10.5, 10.5, 28.0], "elements": "Si Si Si O O Si O Si O O O O O Si O Si O Si O O O Si O O Si O O O O O Si Si Si O Si Si O Si O O O O Si O Si O O O O O Si Si O O O Si Si O O O Si O O Si O O O O O O O O O O Hf O Hf Hf Hf O O Hf O O O O O O Hf Hf O Hf Hf O O Hf Hf O O Hf Hf Hf O O O Hf O Hf O Hf Hf O O O O O Hf O O Hf O O O O O O O O O O Hf O O O O O Hf O O Hf O O O Hf O O O Zr Yb O O O Yb O Zr", "tags": "01111111100001010101110111110010001100111110011111000000000100001001011121112222112112211221212212122121211122121112112211112121121122212122222111111111111", "positions_angstrom": [[6.223, 4.49, 6.772], [5.898, 4.083, 9.861], [8.387, 2.727, 11.006], [2.768, 0.937, 12.914], [10.256, 6.479, 16.563], [1.56, 5.003, 11.156], [0.899, 5.026, 9.64], [10.071, 7.789, 15.524], [0.524, 5.69, 12.208], [4.187, 0.811, 6.121], [7.568, 8.087, 6.223], [6.368, 3.982, 8.3], [7.666, 4.291, 6.024], [4.302, 6.442, 10.664], [9.73, 7.758, 7.704], [3.588, 10.428, 11.921], [4.166, 2.169, 8.315], [6.3, 1.56, 14.577], [9.373, 4.705, 7.958], [8.577, 6.608, 11.953], [3.718, 3.417, 13.515], [5.591, 9.248, 14.029], [4.89, 8.663, 6.576], [4.479, 9.178, 15.196], [10.081, 6.992, 12.386], [4.95, 5.382, 9.65], [6.573, 9.448, 10.694], [9.071, 2.688, 12.501], [3.679, 10.112, 8.415], [10.27, 10.38, 7.432], [7.356, 10.458, 9.669], [9.988, 9.17, 8.446], [6.169, 7.696, 7.032], [6.127, 0.39, 8.597], [5.837, 8.141, 10.13], [5.063, 3.43, 12.59], [9.416, 6.224, 5.674], [9.2, 7.764, 6.169], [9.72, 3.065, 10.15], [1.809, 3.485, 11.5], [2.925, 5.936, 11.267], [0.31, 0.238, 10.971], [1.026, 9.343, 10.712], [8.571, 9.499, 9.123], [10.389, 3.931, 8.971], [4.217, 7.897, 9.925], [7.817, 1.291, 10.473], [7.334, 3.927, 10.679], [0.195, 8.166, 11.48], [6.311, 0.794, 17.029], [9.216, 4.729, 6.328], [3.746, 9.859, 6.795], [6.428, 7.874, 8.655], [5.076, 3.48, 6.166], [2.205, 9.547, 6.254], [0.645, 10.102, 6.098], [0.906, 2.618, 6.429], [0.977, 9.071, 9.066], [0.717, 1.18, 5.626], [4.956, 3.266, 10.948], [3.995, 2.358, 6.695], [5.842, 6.102, 6.734], [2.51, 2.918, 6.303], [4.596, 0.791, 9.078], [4.272, 0.724, 10.655], [0.59, 2.769, 8.049], [10.373, 3.712, 5.752], [2.52, 9.361, 11.332], [10.183, 8.895, 5.403], [4.759, 9.619, 12.681], [6.003, 2.201, 13.093], [5.715, 4.871, 12.897], [9.632, 4.68, 20.775], [5.895, 8.908, 17.517], [7.118, 6.199, 13.206], [8.798, 8.392, 16.385], [0.883, 0.545, 21.068], [6.132, 8.453, 22.164], [2.628, 3.207, 22.167], [6.132, 9.927, 20.775], [5.695, 3.43, 16.847], [9.586, 2.172, 18.377], [6.131, 1.955, 20.582], [2.992, 9.057, 17.667], [6.431, 7.875, 13.956], [4.38, 1.91, 22.54], [0.881, 1.915, 22.54], [4.329, 0.867, 18.798], [6.066, 2.202, 18.467], [9.631, 3.209, 22.167], [2.633, 9.93, 20.781], [9.57, 7.257, 18.448], [6.128, 3.205, 22.166], [7.828, 3.221, 18.45], [0.881, 7.163, 22.54], [9.634, 8.458, 22.169], [4.469, 10.28, 16.807], [2.632, 1.957, 20.581], [0.763, 8.856, 15.679], [4.381, 0.543, 21.066], [4.379, 5.792, 21.06], [7.81, 9.957, 17.412], [6.134, 7.203, 20.578], [4.356, 6.342, 18.9], [7.877, 1.91, 22.538], [1.068, 10.064, 17.227], [2.612, 6.025, 16.979], [2.617, 2.2, 18.432], [7.882, 7.16, 22.534], [0.88, 5.796, 21.064], [6.294, 7.232, 18.464], [0.877, 4.357, 22.593], [0.886, 3.3, 18.382], [0.788, 6.015, 18.913], [6.678, 10.459, 14.383], [4.38, 4.351, 22.588], [0.94, 4.715, 16.793], [0.647, 8.552, 18.506], [9.637, 1.959, 20.583], [2.632, 8.456, 22.167], [4.721, 1.431, 15.222], [5.972, 5.981, 16.909], [9.662, 0.527, 17.107], [7.901, 0.773, 18.988], [7.88, 4.353, 22.589], [7.954, 5.979, 18.778], [9.634, 9.93, 20.78], [8.013, 8.537, 18.83], [4.215, 3.492, 18.85], [6.13, 4.677, 20.775], [2.414, 7.339, 18.49], [2.775, 3.496, 16.548], [4.383, 7.158, 22.533], [2.63, 7.207, 20.58], [9.642, 7.209, 20.581], [2.545, 0.921, 16.661], [7.88, 5.792, 21.062], [1.018, 0.822, 18.93], [2.628, 4.679, 20.778], [7.881, 0.542, 21.067], [4.383, 9.6, 22.592], [7.88, 9.602, 22.592], [0.884, 9.605, 22.597], [4.303, 4.821, 17.34], [9.598, 3.498, 16.639], [8.158, 5.026, 14.54], [0.719, 2.008, 14.28], [2.798, 2.173, 14.697], [7.519, 4.423, 16.612], [5.805, 6.974, 11.356], [7.591, 2.388, 15.165], [9.919, 7.399, 13.977], [0.75, 1.861, 12.107], [0.628, 4.517, 14.886], [9.545, 3.341, 14.508]]}, "structure_after_r2SCAN": {"cell_angstrom": [10.5, 10.5, 28.0], "elements": "Si Si Si O O Si O Si O O O O O Si O Si O Si O O O Si O O Si O O O O O Si Si Si O Si Si O Si O O O O Si O Si O O O O O Si Si O O O Si Si O O O Si O O Si O O O O O O O O O O Hf O Hf Hf Hf O O Hf O O O O O O Hf Hf O Hf Hf O O Hf Hf O O Hf Hf Hf O O O Hf O Hf O Hf Hf O O O O O Hf O O Hf O O O O O O O O O O Hf O O O O O Hf O O Hf O O O Hf O O O Zr Yb O O O Yb O Zr", "tags": "01111111100001010101110111110010001100111110011111000000000100001001011121112222112112211221212212122121211122121112112211112121121122212122222111111111111", "positions_angstrom": [[6.223, 4.49, 6.772], [5.832, 4.101, 9.829], [8.304, 2.751, 10.932], [2.631, 1.038, 12.809], [10.028, 6.618, 16.304], [1.503, 5.042, 11.178], [0.895, 5.014, 9.645], [9.808, 7.92, 15.278], [0.428, 5.759, 12.166], [4.187, 0.811, 6.121], [7.568, 8.087, 6.223], [6.368, 3.982, 8.3], [7.666, 4.291, 6.024], [4.221, 6.471, 10.594], [9.73, 7.758, 7.704], [3.505, 10.499, 11.89], [4.166, 2.169, 8.315], [6.124, 1.601, 14.621], [9.373, 4.705, 7.958], [8.46, 6.576, 11.682], [3.665, 3.557, 13.467], [5.49, 9.273, 13.975], [4.89, 8.663, 6.576], [4.322, 9.162, 15.083], [9.92, 7.016, 12.209], [4.865, 5.383, 9.605], [6.55, 9.449, 10.687], [8.925, 2.698, 12.441], [3.679, 10.112, 8.415], [10.27, 10.38, 7.432], [7.348, 10.446, 9.653], [9.988, 9.17, 8.446], [6.169, 7.696, 7.032], [6.127, 0.39, 8.597], [5.789, 8.164, 10.101], [5.011, 3.464, 12.558], [9.416, 6.224, 5.674], [9.2, 7.764, 6.169], [9.699, 3.067, 10.15], [1.727, 3.541, 11.607], [2.865, 5.976, 11.25], [0.246, 0.243, 10.898], [0.993, 9.358, 10.686], [8.571, 9.499, 9.123], [10.389, 3.931, 8.971], [4.168, 7.927, 9.859], [7.782, 1.306, 10.418], [7.277, 3.961, 10.635], [0.103, 8.198, 11.391], [6.062, 1.004, 16.731], [9.216, 4.729, 6.328], [3.746, 9.859, 6.795], [6.428, 7.874, 8.655], [5.076, 3.48, 6.166], [2.205, 9.547, 6.254], [0.645, 10.102, 6.098], [0.906, 2.618, 6.429], [0.977, 9.071, 9.066], [0.717, 1.18, 5.626], [4.91, 3.275, 10.917], [3.995, 2.358, 6.695], [5.842, 6.102, 6.734], [2.51, 2.918, 6.303], [4.596, 0.791, 9.078], [4.225, 0.759, 10.636], [0.59, 2.769, 8.049], [10.373, 3.712, 5.752], [2.466, 9.382, 11.342], [10.183, 8.895, 5.403], [4.705, 9.726, 12.636], [5.881, 2.2, 13.094], [5.71, 4.892, 12.821], [9.358, 4.86, 20.46], [5.633, 9.149, 17.361], [7.054, 6.276, 13.034], [8.553, 8.512, 16.175], [0.608, 0.725, 20.753], [5.857, 8.633, 21.85], [2.353, 3.387, 21.852], [5.857, 10.107, 20.46], [5.471, 3.634, 16.577], [9.329, 2.326, 18.11], [5.857, 2.135, 20.267], [2.696, 9.226, 17.392], [6.366, 7.929, 13.84], [4.105, 2.09, 22.225], [0.607, 2.095, 22.225], [4.077, 1.037, 18.513], [5.8, 2.399, 18.181], [9.357, 3.389, 21.852], [2.358, 10.11, 20.466], [9.302, 7.44, 18.151], [5.854, 3.386, 21.852], [7.561, 3.372, 18.22], [0.607, 7.343, 22.226], [9.36, 8.638, 21.854], [4.189, 10.416, 16.573], [2.358, 2.137, 20.267], [0.48, 9.015, 15.388], [4.107, 0.723, 20.752], [4.105, 5.972, 20.745], [7.547, 10.132, 17.116], [5.86, 7.384, 20.263], [4.095, 6.514, 18.609], [7.603, 2.09, 22.223], [0.787, 10.232, 16.931], [2.364, 6.186, 16.707], [2.368, 2.368, 18.156], [7.608, 7.34, 22.219], [0.606, 5.976, 20.749], [6.034, 7.422, 18.175], [0.603, 4.537, 22.278], [0.657, 3.452, 18.166], [0.529, 6.189, 18.626], [6.55, 10.484, 14.452], [4.106, 4.531, 22.273], [0.716, 4.865, 16.592], [0.376, 8.71, 18.187], [9.363, 2.139, 20.268], [2.358, 8.636, 21.852], [4.454, 1.47, 15.067], [5.717, 6.185, 16.634], [9.398, 0.69, 16.826], [7.639, 0.928, 18.686], [7.605, 4.533, 22.274], [7.69, 6.146, 18.46], [9.36, 10.11, 20.465], [7.756, 8.708, 18.537], [3.985, 3.666, 18.576], [5.856, 4.857, 20.46], [2.141, 7.506, 18.192], [2.552, 3.646, 16.365], [4.108, 7.338, 22.219], [2.356, 7.387, 20.265], [9.368, 7.389, 20.266], [2.275, 1.075, 16.417], [7.606, 5.972, 20.748], [0.74, 0.979, 18.634], [2.354, 4.859, 20.463], [7.607, 0.722, 20.752], [4.109, 9.78, 22.277], [7.606, 9.782, 22.278], [0.609, 9.785, 22.282], [4.064, 5.002, 17.067], [9.376, 3.699, 16.503], [8.039, 5.107, 14.387], [0.508, 2.039, 14.155], [2.573, 2.335, 14.523], [7.318, 4.646, 16.44], [5.715, 6.991, 11.313], [7.444, 2.478, 15.103], [9.559, 7.485, 13.757], [0.572, 1.9, 11.998], [0.461, 4.547, 14.713], [9.337, 3.371, 14.392]]}, "run_times": ["melt and quench of 2 cells with the learned potential PET-MAD, 64 runs (155 atoms): 2,494 to 3,785 s each on 4 vCPUs (AMD EPYC, Intel Xeon).", "r²SCAN relaxation in VASP, 128 runs (155 atoms): 905 to 5,719 s each on 16 vCPUs (AMD EPYC, Intel Xeon).", "HSE06 single point in VASP, 4 runs (155 atoms): 1,157 to 1,692 s each on 16 vCPUs (AMD EPYC, Intel Xeon)."]}